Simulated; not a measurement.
{"property": "XPS core-level shifts at a defect", "host": "wurtzite ZnO", "formula": "ZnO", "space_group": "P6_3mc", "defect": "Ag on a site of Zn next to an interstitial H", "symbol": "Ag_Zn–H_i(0)", "charge": 0, "series": ["Core-level shifts of Ag in wurtzite ZnO", "Core-level shifts of the host's atoms around a guest on a site of Zn next to an interstitial H in wurtzite ZnO"], "method": "Every value is calculated by DFT, and not measured, in the plane-wave PAW program VASP 6.6.1. The cell has 140 sites, on a lattice from r²SCAN in our DFT code, with one mean-value k-point, a cutoff of 410 eV, a finer grid for the density than usual and the PAW files Ag, H, O and Zn. The start is the lowest state of this charge in an earlier search of many sites, shapes and spins, in r²SCAN and HSE06. Its relaxation is in the meta-GGA r²SCAN, as a closed shell. That state's bonds, charges and core levels are used to choose at most three atoms, within 5.5 Å of the defect. On that structure, r²SCAN, the screened hybrid HSE06 and the GGA PBEsol give each one's binding energy as the difference of two total energies (ΔSCF), without and with a whole core hole. Its electron leaves the cell, the valence electrons relax, and the atoms and the other core electrons are held. The hole has no spin, and there is no spin–orbit coupling. Such an energy holds a constant of the PAW file, so only its shift is given, from a reference in the same supercell. Our own code aligns each cell with the perfect one by its far atoms' core levels, and takes out the potential of a charged defect's images, as Kumagai and Oba's point charges (Phys. Rev. B 89, 195205) in the crystal's calculated static permittivity. Bader charges are from critic2, with the smooth valence density summed in the whole density's basins, so they can differ from all-electron ones. The warm-ups start from neutral atoms' density, which in a charged cell draws a harmless warning from VASP's mixer (BRMIX).", "definitions": "A positive shift is to a higher binding energy. It's that between two peaks of one sample, with one Fermi level, in the limit of few defects. A defect that moves the Fermi level also moves all the peaks together, which isn't counted. A charged defect's own potential is counted, with no screening by free carriers or by a nearby defect of the other sign. The initial-state part is from the Kohn–Sham core level in the ground state, and the screening part is the rest, which is negative where the electrons screen the hole better than at the reference. The final state is the one that an SCF with a closed shell reached, and there are no satellites, widths or intensities. Few atoms lie beside a dilute defect, so a shift doesn't show that its peak could be seen. A small v is a vacancy.", "lab_check": "This method missed its lab check, whose mark was a mean miss of 25%. On 36 shifts of a host's atom with one or two known bonds changed, r²SCAN's mean miss was 0.63 eV, or 56% of the measured shifts' mean size (59% in HSE06 and 52% in PBEsol). Of the 34 that were measured at 0.3 eV or more, it gave 33 the right sign and 1 almost no shift, but it gave the smaller shift of Si–H in silicon the wrong sign. All are lines of O, C, Si, Ge or As, so no metal's line was checked, and none was measured at a lone defect in a bulk crystal. They are of the same bond at a surface, at an interface or in a film, where its strain, screening and charge differ. Our shift was too large in 13 of the 14 where our defect was charged (mostly O–H), and too small in 15 of the 22 where it was neutral. On 6 shifts between two forms of a guest, mostly in heavily doped or implanted samples, r²SCAN's mean miss was 2.55 eV (89%), with every sign right. Most of that miss is from two shifts in SiO₂ between forms of opposite charge, which it made about 2.5 times too large.", "known_error": "In our tests in r²SCAN, a cell about twice as large moved 35 shifts at 16 charged defects by a mean 0.02 eV (1.5% of their mean size) and at most 0.08, and 12 shifts at 6 neutral ones by a mean 0.04 eV (6%) and at most 0.15, at a deep defect in silicon. A cutoff of 600 eV with harder PAW files for the light elements moved 20 shifts by a mean 0.01 eV (0.7%). Like atoms' core levels in the perfect cells differ by up to 0.04 eV, and mostly by under 0.01, so a shift of under 0.1 eV means little. Searching 61 defects again, with three times the random moves, found a lower state at 7 of their 183 stable charges (4%).", "notes": ["H has no core level."], "lines": [{"line": "Ag 3d", "atom": "Ag2", "which": "the defect's own Ag", "neighbours_in_r²SCAN": "1 H at 1.96 Å, 3 O at 2.18 to 2.20 Å and 2 Zn at 2.82 Å", "Bader_charge_in_r²SCAN_e": 0.5, "against": "the line of Ag_Zn(-1) in the same crystal", "shift_eV": {"r²SCAN": 1.5, "HSE06": 1.54, "PBEsol": 1.45}, "agreement_between_methods": "The three methods agree on the sign. They span 0.09 eV, or 6% of their mean size.", "parts_in_r²SCAN_eV": {"initial_state": 1.74, "screening": -0.24}, "alignment_and_images_included_in_r²SCAN_eV": 0.39, "reference_sites_in_r²SCAN": [{"neighbours": "4 O at 2.28 to 2.30 Å", "Bader_charge_e": 0.54}]}, {"line": "O 1s", "atom": "O3", "which": "an O that is bonded to H, and is on or near a site of its own, 1.0 Å from the nearest part of the defect", "neighbours_in_r²SCAN": "1 H at 0.98 Å and 3 Zn at 2.03 to 2.05 Å", "Bader_charge_in_r²SCAN_e": -1.25, "against": "the line of O in the perfect crystal", "shift_eV": {"r²SCAN": 1.72, "HSE06": 1.85, "PBEsol": 1.5}, "agreement_between_methods": "The three methods agree on the sign. They span 0.35 eV, or 21% of their mean size.", "parts_in_r²SCAN_eV": {"initial_state": 1.23, "screening": 0.49}, "alignment_and_images_included_in_r²SCAN_eV": 0.1, "reference_sites_in_r²SCAN": [{"neighbours": "4 Zn at 1.97 to 1.98 Å", "Bader_charge_e": -1.27}]}, {"line": "O 1s", "atom": "O6", "which": "of the O at and around the defect, the one with the largest negative initial-state shift, which is on or near a site of its own, 2.2 Å from the nearest part of the defect", "neighbours_in_r²SCAN": "3 Zn at 1.92 to 1.95 Å and 1 Ag at 2.20 Å", "Bader_charge_in_r²SCAN_e": -1.23, "against": "the line of O in the perfect crystal", "shift_eV": {"r²SCAN": -0.53, "HSE06": -0.53, "PBEsol": -0.47}, "agreement_between_methods": "The three methods agree on the sign. They span 0.06 eV, or 12% of their mean size.", "parts_in_r²SCAN_eV": {"initial_state": -0.36, "screening": -0.17}, "alignment_and_images_included_in_r²SCAN_eV": 0.1, "reference_sites_in_r²SCAN": [{"neighbours": "4 Zn at 1.97 to 1.98 Å", "Bader_charge_e": -1.27}]}], "structure_in_r²SCAN": {"shape": "One H lies between the sites, with 1 O at 0.98 Å. One Ag lies 0.70 Å from a 4-fold site of Zn, with 1 H at 1.96 Å, 3 O at 2.18 to 2.20 Å and 2 Zn at 2.82 Å. Those two atoms are 1.96 Å apart.", "largest_force_eV_per_Å": 0.02, "triplet_above_the_closed_shell_at_this_structure_and_k_point_eV": 1.94, "nearest_and_most_shifted_atoms": {"columns": "atom, x, y and z (Å from the defect's middle), Bader charge (e), and initial-state shift (eV; Ag 3d, O 1s and Zn 2p) from its own site in the perfect crystal, or for one of the defect's own atoms from its reference", "rows": ["H1 0.002 -0.898 -0.389 +0.55 –", "Ag2 -0.002 0.898 0.389 +0.50 +1.74", "O3 0.003 -1.839 -0.679 -1.25 +1.23", "O4 0.005 0.264 2.477 -1.23 -0.28", "O5 -1.862 1.357 -0.679 -1.22 -0.35", "O6 1.865 1.354 -0.677 -1.23 -0.36", "Zn7 0.002 -1.616 -2.716 +1.28 +0.29", "Zn8 1.716 -2.605 0.093 +1.28 +0.30", "Zn9 -1.712 -2.607 0.089 +1.28 +0.30", "Zn10 -1.665 3.154 0.066 +1.26 +0.03", "Zn11 1.669 3.152 0.061 +1.27 +0.02", "Zn12 -1.671 1.233 2.753 +1.27 -0.01", "Zn13 1.677 1.236 2.753 +1.27 -0.01", "O14 0.002 0.280 -3.169 -1.27 +0.15", "O15 -1.623 3.083 2.051 -1.27 +0.06", "O16 1.630 3.083 2.049 -1.27 +0.06"]}, "references": {"Ag_Zn(-1)": "One Ag lies on a 4-fold site of Zn, with 4 O at 2.28 to 2.30 Å."}, "primitive_cell_Å": ["3.2354 0.0000 0.0000", "-1.6177 2.8020 0.0000", "0.0000 0.0000 5.2115"], "supercell_matrix": [[2, 4, -1], [1, -3, -1], [-4, -3, -1]], "nearest_image_Å": 12.4}, "run_times": ["r²SCAN relaxation in VASP, with core levels and a triplet's single point, 2 runs (140 to 141 atoms): 954 to 1,179 s each on 16 vCPUs (AMD EPYC).", "r²SCAN relaxation of the perfect cell in VASP, with core levels (140 atoms): 606 s on 16 vCPUs (AMD EPYC).", "r²SCAN single point in VASP, and its Bader charges in critic2, 3 runs (140 to 141 atoms): 339 to 525 s each on 16 vCPUs (AMD EPYC).", "r²SCAN single points without a core hole and with each, in VASP, from a semilocal warm-up, 3 runs (140 to 141 atoms): 548 to 1,884 s each on 16 vCPUs (AMD EPYC, Intel Xeon).", "HSE06 single point without a core hole, in VASP, from a semilocal warm-up, 3 runs (140 to 141 atoms): 999 to 1,718 s each on 16 vCPUs (AMD EPYC, Intel Xeon).", "HSE06 single point with a core hole, in VASP, from a semilocal warm-up, 5 runs (140 to 141 atoms): 1,533 to 1,996 s each on 16 vCPUs (AMD EPYC, Intel Xeon).", "PBEsol single points without a core hole and with each, in VASP, from a semilocal warm-up, 3 runs (140 to 141 atoms): 374 to 768 s each on 16 vCPUs (AMD EPYC).", "PBEsol single point without a core hole, in VASP, from a semilocal warm-up (140 atoms): 241 s on 16 vCPUs (AMD EPYC)."]}